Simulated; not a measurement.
{"material": "amorphous SiO₂/largely crystalline HfO₂ with an oxide layer of 50% Pm and 50% Zr, at 3.6×10¹⁴ cations/cm²", "family": "thinner and thicker dipole layers between amorphous silica and largely crystalline hafnia", "design": {"dopant": "Pm", "codopant": "Zr", "share": 50, "cations": 4}, "added_cations_1e14_per_cm2": {"Pm": 1.81, "Zr": 1.81}, "method": "Learned potentials made this structure. NEP89 quenched the two films, and PET-MAD relaxed them, and then, with every mass set to 25 u, melted the middle of the stack at 5000 K, held it at 3200 K for 4.5 ps, cooled it to 1400 K in 9 ps and then to 100 K, and relaxed it. r²SCAN in our DFT code at 500 eV (PAW, Γ point, dipole correction) then relaxed it for up to 12 steps, towards 0.12 eV/Å. Atoms tagged 0 stayed where the potentials put them, and those tagged 2 moved as one body. The undoped stacks' and crystalline oxides' values were calculated beforehand in our DFT code, with the same PAW files. A threshold shift is the vacuum step of a blank, which is the same stack with a layer of HfO₂, less this stack's. The learned potential is poor for open 4f shells, so it melted La in place of Pm, and only the DFT relaxation tells the two apart. There Pm is trivalent, with its 4f electrons held in the core, so their levels are left out of the gap. The blank's layer has as many cations as this one. What HSE06 adds to the blank is taken from a blank with eight. No cell was tested for whether bonds still join the silica to the hafnia.", "check_against_measurements": "At this dose the method failed its check. With La, Al and Y, mean shifts from the blank were 0.165 V off, where predicting no shift gives 0.166, though the three came out in the measured order. From the stack with no layer, which wasn't the check's zero, they were 0.05 V off. The measured values were interpolated or scaled from other doses, and the other elements and quantities are unchecked at this one. No measured shift was compared for Pm. No measured shift was compared for Zr.", "limits": "There is no silicon channel, gate metal or fixed charge, and the layer was put at the interface by hand. The potentials have no explicit long-range electrostatics. PET-MAD's energies favour large dipoles more than r²SCAN's do, so it probably exaggerates differences between layers. The slab's free faces can set its gap. The melt's height is fixed by an assumed volume for each oxide, which the added thickness mostly repeats.", "note": "This is one small glass. Its step scatters from glass to glass by 0.6 to 1.2 V, depending on the layer, so only the mean of many is a prediction. A state's shares are as our DFT code divides it among the atoms, and another division would give other shares.", "caution": "Some of these results are doubtful; see the notes after them.", "zero_of_the_shifts": "The blank only adds HfO₂ to HfO₂, which should shift nothing, yet its vacuum step lies 0.21 ± 0.05 V from that of the stack with no layer, for an unknown cause. So the zero of these shifts is unsure by about that much, and those from the blank were mostly more negative than the measured ones.", "threshold_shift_of_all_cells_V": {"mean": -0.258, "standard_error": 0.069, "cells": 127, "mean_from_the_stack_with_no_layer": -0.045}, "r2SCAN": {"vacuum_step_hafnia_less_silica_eV": -0.386, "slab_gap_eV": 3.459, "highest_filled_state_shares": {"Si": 0.0, "O": 0.95, "Hf": 0.04, "Pm": 0.0, "Zr": 0.0}, "lowest_empty_state_shares": {"Si": 0.46, "O": 0.54, "Hf": 0.0, "Pm": 0.0, "Zr": 0.0}, "threshold_shift_V": -1.357, "largest_force_left_eV_per_angstrom": 0.86, "dopants": {"Pm": {"effective_coordination_number": 4.2, "oxygen_bond_angstrom": 2.322, "share_of_its_oxygens_on_Si": 0.67, "share_of_its_oxygens_on_Hf": 0.44}, "Zr": {"effective_coordination_number": 4.69, "oxygen_bond_angstrom": 2.061, "share_of_its_oxygens_on_Si": 0.6, "share_of_its_oxygens_on_Hf": 0.5}}, "Si_O_Si_bridges": 39, "oxygens_on_one_Si": 17, "O_O_bonds": 0}, "structure_from_the_learned_potentials": {"cell_angstrom": [10.5, 10.5, 28.0], "elements": "Si O O O O O O Si O Si O O Si O Si Si O O O O O O O Si O Si Si Si O Si O O Si O Si O O O Si Si O O O O O O Si Si O O O O O O Si Si O O O O O Si Si O O O O Si O Si O Si O Hf Hf O Hf Hf Hf O O Hf Hf O O Hf Hf O Hf O O O O O O O Hf O Hf Hf O O O Hf O O O O O O Hf O O Hf O O O Hf O O O Hf O O O Hf O Hf O O O O O O O Hf Hf O Hf Hf O O O O O Pm O O Zr O O O Zr O Pm", "tags": "00010101010100010110011010101001110000010110100111100011001011001011111012222121222122121121212221111221221122111111122222211221112121211221211111111111111", "positions_angstrom": [[4.192, 7.309, 6.289], [10.113, 2.678, 6.965], [5.676, 0.878, 5.167], [4.852, 8.367, 12.765], [7.445, 2.252, 6.672], [7.116, 8.36, 11.155], [2.158, 2.069, 6.443], [6.239, 5.99, 15.671], [2.629, 6.923, 6.061], [1.575, 1.306, 12.422], [1.363, 6.406, 8.39], [0.602, 4.034, 15.486], [7.486, 5.762, 8.623], [6.693, 7.176, 8.51], [5.198, 10.013, 5.986], [8.535, 1.015, 10.368], [8.448, 8.192, 6.422], [7.764, 5.308, 10.148], [9.635, 10.326, 10.654], [10.499, 6.681, 6.022], [5.989, 3.708, 5.299], [3.787, 2.8, 10.45], [0.994, 8.604, 9.966], [3.377, 1.341, 7.239], [1.122, 6.166, 11.086], [1.363, 6.176, 6.762], [10.015, 0.244, 15.719], [5.959, 2.256, 6.049], [4.405, 6.898, 18.861], [1.162, 3.162, 7.125], [6.44, 9.789, 7.007], [8.76, 1.985, 11.599], [1.146, 7.046, 9.796], [1.188, 10.154, 12.24], [8.837, 1.728, 7.27], [5.156, 6.067, 5.93], [8.263, 9.516, 8.825], [6.666, 4.734, 7.669], [5.213, 7.354, 9.127], [0.705, 6.86, 12.621], [4.788, 8.552, 5.383], [3.415, 4.2, 12.636], [4.891, 6.766, 10.565], [4.737, 2.256, 7.149], [7.029, 0.42, 10.509], [1.644, 3.34, 8.681], [6.424, 5.077, 6.075], [6.931, 9.418, 9.932], [5.96, 2.283, 16.806], [5.333, 2.406, 12.915], [0.56, 2.225, 13.267], [8.926, 6.031, 7.94], [8.643, 1.626, 8.877], [3.774, 10.405, 6.655], [4.521, 3.365, 11.817], [7.124, 4.921, 11.651], [4.245, 7.67, 7.887], [7.83, 5.786, 5.574], [5.445, 9.02, 9.45], [1.404, 4.589, 6.438], [10.499, 5.727, 13.475], [0.177, 9.348, 11.283], [8.938, 6.659, 6.429], [8.978, 0.225, 6.657], [10.015, 1.642, 16.686], [2.813, 1.052, 8.736], [2.038, 7.355, 13.351], [2.44, 2.303, 9.723], [1.437, 1.834, 10.883], [5.834, 7.539, 11.828], [5.787, 4.148, 11.174], [8.029, 9.513, 7.215], [9.083, 0.652, 14.463], [9.55, 1.495, 22.406], [4.302, 9.329, 21.305], [0.804, 7.89, 22.83], [6.051, 1.494, 22.407], [0.827, 3.186, 17.394], [9.55, 6.745, 22.405], [7.883, 1.626, 18.459], [2.552, 8.212, 21.013], [7.8, 9.332, 21.309], [2.552, 6.742, 22.402], [2.568, 4.531, 17.209], [0.798, 5.449, 22.772], [0.801, 4.078, 21.304], [9.528, 5.872, 18.785], [7.796, 5.451, 22.779], [2.5, 0.546, 18.725], [0.673, 1.65, 18.955], [7.802, 2.644, 22.832], [7.828, 6.864, 18.654], [6.052, 2.964, 21.017], [5.375, 7.206, 16.234], [7.803, 7.893, 22.833], [4.301, 7.89, 22.831], [7.8, 4.081, 21.307], [0.708, 6.978, 18.743], [9.631, 5.515, 15.308], [6.126, 0.37, 18.636], [7.8, 9.743, 19.246], [2.552, 2.962, 21.012], [4.299, 2.641, 22.831], [4.321, 8.452, 17.507], [7.796, 0.202, 22.781], [9.539, 0.242, 20.822], [7.908, 3.199, 15.202], [4.324, 9.56, 19.243], [0.804, 2.64, 22.83], [2.547, 0.238, 20.82], [2.527, 5.89, 18.66], [9.38, 4.524, 17.24], [5.689, 9.843, 17.061], [4.149, 3.067, 17.5], [0.871, 9.895, 15.366], [0.812, 9.592, 19.026], [5.45, 5.12, 14.551], [0.802, 9.328, 21.304], [9.55, 8.216, 21.017], [6.047, 0.241, 20.821], [0.798, 0.199, 22.774], [4.301, 4.079, 21.304], [2.548, 5.487, 20.82], [9.555, 9.727, 16.985], [6.647, 6.281, 12.413], [6.052, 6.742, 22.406], [6.045, 5.49, 20.819], [6.154, 5.831, 18.822], [2.715, 9.725, 17.172], [2.45, 1.988, 17.258], [4.302, 0.199, 22.777], [10.198, 8.056, 12.128], [6.052, 8.215, 21.018], [4.372, 4.357, 19.114], [9.539, 5.491, 20.82], [7.727, 3.222, 17.293], [9.523, 0.392, 18.691], [9.551, 2.966, 21.017], [2.552, 1.492, 22.404], [0.931, 8.504, 17.168], [4.301, 5.448, 22.775], [3.969, 3.168, 15.437], [7.666, 4.288, 19.158], [0.787, 4.414, 19.108], [4.364, 1.55, 18.84], [2.654, 4.94, 14.578], [10.404, 6.996, 16.229], [2.6, 7.25, 17.028], [9.1, 2.459, 13.456], [2.971, 1.034, 13.138], [8.054, 4.157, 12.719], [7.773, 6.222, 15.319], [5.776, 3.127, 14.679], [6.25, 4.862, 16.983], [3.1, 9.418, 13.87]]}, "structure_after_r2SCAN": {"cell_angstrom": [10.5, 10.5, 28.0], "elements": "Si O O O O O O Si O Si O O Si O Si Si O O O O O O O Si O Si Si Si O Si O O Si O Si O O O Si Si O O O O O O Si Si O O O O O O Si Si O O O O O Si Si O O O O Si O Si O Si O Hf Hf O Hf Hf Hf O O Hf Hf O O Hf Hf O Hf O O O O O O O Hf O Hf Hf O O O Hf O O O O O O Hf O O Hf O O O Hf O O O Hf O O O Hf O Hf O O O O O O O Hf Hf O Hf Hf O O O O O Pm O O Zr O O O Zr O Pm", "tags": "00010101010100010110011010101001110000010110100111100011001011001011111012222121222122121121212221111221221122111111122222211221112121211221211111111111111", "positions_angstrom": [[4.192, 7.309, 6.289], [10.113, 2.678, 6.965], [5.676, 0.878, 5.167], [4.873, 8.376, 12.771], [7.445, 2.252, 6.672], [7.124, 8.431, 11.145], [2.158, 2.069, 6.443], [5.65, 5.631, 15.254], [2.629, 6.923, 6.061], [1.648, 1.014, 12.342], [1.363, 6.406, 8.39], [-0.205, 3.541, 14.781], [7.486, 5.762, 8.623], [6.693, 7.176, 8.51], [5.198, 10.013, 5.986], [8.434, 1.159, 10.402], [8.448, 8.192, 6.422], [7.8, 5.339, 10.158], [9.543, 10.52, 10.826], [10.499, 6.681, 6.022], [5.989, 3.708, 5.299], [3.903, 3.061, 10.048], [0.49, 8.558, 9.76], [3.377, 1.341, 7.239], [0.841, 6.21, 11.035], [1.363, 6.176, 6.762], [9.416, -0.27, 15.174], [5.959, 2.256, 6.049], [3.713, 6.608, 18.42], [1.162, 3.162, 7.125], [6.44, 9.789, 7.007], [8.553, 2.294, 11.5], [0.826, 7.026, 9.707], [1.386, 9.925, 11.855], [8.837, 1.728, 7.27], [5.156, 6.067, 5.93], [8.263, 9.516, 8.825], [6.666, 4.734, 7.669], [5.213, 7.354, 9.127], [0.57, 6.953, 12.564], [4.788, 8.552, 5.383], [3.186, 4.159, 12.286], [4.931, 6.787, 10.578], [4.737, 2.256, 7.149], [6.959, 0.484, 10.459], [1.644, 3.34, 8.681], [6.424, 5.077, 6.075], [6.918, 9.47, 9.915], [5.299, 1.86, 16.393], [5.023, 2.231, 12.453], [0.39, 1.6, 13.132], [8.926, 6.031, 7.94], [8.643, 1.626, 8.877], [3.774, 10.405, 6.655], [4.44, 3.48, 11.536], [7.188, 5.007, 11.696], [4.245, 7.67, 7.887], [7.83, 5.786, 5.574], [5.444, 9.028, 9.434], [1.404, 4.589, 6.438], [10.489, 5.821, 13.507], [0.034, 9.361, 11.183], [8.938, 6.659, 6.429], [8.978, 0.225, 6.657], [9.53, 1.158, 16.063], [2.813, 1.052, 8.736], [2.004, 7.274, 13.169], [2.505, 2.35, 9.671], [1.711, 1.857, 10.961], [5.862, 7.592, 11.816], [5.847, 4.236, 11.25], [8.029, 9.513, 7.215], [8.571, 0.257, 13.902], [8.879, 1.223, 21.84], [3.631, 9.057, 20.739], [0.132, 7.618, 22.263], [5.38, 1.222, 21.84], [0.162, 2.807, 16.872], [8.879, 6.473, 21.839], [7.286, 1.304, 17.916], [1.881, 7.94, 20.446], [7.129, 9.06, 20.742], [1.88, 6.469, 21.836], [1.816, 4.184, 16.608], [0.127, 5.177, 22.205], [0.13, 3.806, 20.737], [8.971, 5.609, 18.128], [7.125, 5.179, 22.212], [1.836, 0.23, 18.159], [0.001, 1.367, 18.39], [7.131, 2.372, 22.266], [7.197, 6.532, 18.146], [5.38, 2.692, 20.45], [4.766, 6.793, 15.899], [7.131, 7.621, 22.266], [3.629, 7.618, 22.265], [7.128, 3.809, 20.74], [0.169, 6.71, 18.393], [8.952, 5.115, 14.731], [5.436, 0.086, 18.001], [7.094, 9.444, 18.647], [1.88, 2.69, 20.445], [3.628, 2.368, 22.264], [3.627, 8.099, 17.048], [7.125, -0.07, 22.214], [8.868, -0.03, 20.255], [7.304, 2.831, 14.807], [3.678, 9.29, 18.676], [0.132, 2.368, 22.264], [1.875, -0.035, 20.254], [1.871, 5.538, 18.137], [8.788, 4.064, 16.722], [4.91, 9.529, 16.424], [3.479, 2.76, 16.991], [0.214, 9.294, 14.867], [0.147, 9.301, 18.445], [4.987, 4.809, 14.054], [0.13, 9.056, 20.738], [8.879, 7.944, 20.451], [5.375, -0.031, 20.254], [0.127, -0.073, 22.207], [3.63, 3.807, 20.737], [1.876, 5.215, 20.253], [8.853, 9.298, 16.445], [6.707, 6.373, 12.426], [5.38, 6.47, 21.839], [5.374, 5.218, 20.253], [5.5, 5.582, 18.276], [2.061, 9.368, 16.626], [1.814, 1.645, 16.684], [3.63, -0.073, 22.21], [10.049, 8.146, 12.136], [5.381, 7.943, 20.451], [3.638, 4.076, 18.548], [8.868, 5.219, 20.254], [7.051, 2.939, 16.876], [8.848, 0.013, 18.129], [8.88, 2.694, 20.451], [1.88, 1.22, 21.837], [0.265, 8.097, 16.679], [3.63, 5.176, 22.209], [3.396, 2.976, 14.968], [6.948, 3.995, 18.623], [0.142, 4.117, 18.547], [3.677, 1.249, 18.329], [2.144, 4.715, 14.154], [9.613, 6.449, 16.124], [1.954, 6.873, 16.47], [9.005, 2.215, 13.455], [2.946, 0.735, 13.218], [8.184, 4.404, 12.84], [7.185, 5.904, 15.068], [5.23, 2.78, 14.284], [5.536, 4.448, 16.496], [3.11, 9.158, 13.835]]}, "notes_on_the_results": {"known_limit": "Where our DFT code holds a lanthanide's 4f shell in the core, it uses pslibrary's PAW files with an added f projector. That projector was set by agreement with VASP, so a repeat in VASP isn't wholly independent. "}, "run_times": ["melt and quench of 2 cells with the learned potential PET-MAD, 64 runs (155 atoms): 2,363 to 4,359 s each on 4 vCPUs (AMD EPYC, Intel Xeon).", "r²SCAN relaxation in our DFT code, 127 runs (155 atoms): 109 to 729 s each on 16 vCPUs (AMD EPYC, Intel Xeon).", "HSE06 single point in our DFT code, 4 runs (155 atoms): 402 to 594 s each on 16 vCPUs (AMD EPYC)."]}